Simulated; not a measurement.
{"formula": "CaYSi4", "space_group": "Immm", "property": "orbital make-up of the electronic states", "method": {"name": "r²SCAN, with Löwdin's projections of the states", "program": "our DFT code", "known_error": "In our tests on 61 crystals, our DFT code and VASP agreed within 0.05 eV on a centre and 1 point on a share nine times in ten, but another choice of orbitals often changes a share by 10 to 60% of itself, and typically moves a centre by 0.1 eV, or by 0.3 for an early metal's d and 0.7 for a metal's p."}, "notes": ["Our DFT code projects the states on free atoms' orbitals, made orthogonal by Löwdin's method, and our own script averages over energy, so counts and shares are approximate.", "A shell's centre is the mean energy of the middle 80% of its filled states, over all its element's atoms, and its marks are the means around their 10% and 90% points. Its count includes its share of the bonds, so a formally empty shell has one too.", "Energies are from the Fermi level, and states are counted down to −17 eV. A shell may have gaps between its marks, so its centre is a mean and needn't be a level. Weight in a distant band can pull a mark far out, and the centre too.", "Densities of states are of both spins, and are converged to about 5%, except beside narrow peaks and in dips. Those at the Fermi level are averaged over about 0.1 eV, so beside a steep edge they take in its tail.", "The rest of the states lies in shells that aren't named, such as most elements' outer s, or in no orbital, as between the atoms. Most metals' empty p shells aren't projected on, so their neighbours' counts and shares take in part of that weight.", "The empty d shell of Ca is projected on for the shares, and not for the counts.", "The d shells of Ca and Y are wide enough to take in part of the neighbours' states, so their weight in the filled states and at the Fermi level can be too high."], "caution": "The crystal's structure or ground state is in some doubt; see the notes after the results.", "values": {"filled_shells": {"Y 4d": {"electrons_per_atom": 2.3, "centre_eV": -2.72, "lower_mark_eV": -8.6, "upper_mark_eV": -0.5}, "Si 3p": {"electrons_per_atom": 3.1, "centre_eV": -4.17, "lower_mark_eV": -8.7, "upper_mark_eV": -1.2}}, "states_at_the_fermi_level_per_eV_per_atom": 0.42, "mean_states_per_eV_per_atom_in_ranges_from_the_fermi_level": {"−1.5 to 0 eV": 0.37, "−0.3 to 0 eV": 0.41, "0 to 0.3 eV": 0.42, "0 to 1.5 eV": 0.43}, "shares_at_the_fermi_level_percent": {"Si 3p": 43, "Y 4d": 21, "Ca 3d": 11, "the rest": 24}, "states_at_the_fermi_level_per_eV_per_atom_of_its_element": {"Ca 3d": 0.28, "Y 4d": 0.54, "Si 3p": 0.27}}, "structure": {"cell": {"a": 3.882, "b": 7.379, "c": 8.29}, "sites": [["Ca", "2a", 0, 0, 0], ["Y", "2c", 0.5, 0.5, 0], ["Si", "8l", 0, 0.3383, 0.2491]], "relaxed_in": "r²SCAN", "starting_structure": "a calculated one from the Alexandria database"}, "ground_state": {"method": "r²SCAN", "program": "our DFT code", "energy_above_hull_meV_per_atom": 91, "magnetic_order": "none"}, "notes_on_the_results": {"notes": ["Within 1.5 eV of the Fermi level the density of states, per eV and atom and averaged over about 0.1 eV, is highest (0.49) at the upper end of that range. Within 1.5 eV of the Fermi level it is lowest (0.27) at the lower end of that range.", "The remaining notes are on the crystal's structure and ground state.", "Another structure of this formula, one built by analogy with a form of CaLaSi₄, in space group I-4m2, lies 47 meV per atom below the crystal."]}, "run_times": {"this_property": ["Our DFT code, r²SCAN single point with density of states, 2 runs (6 atoms, 10×10×10 k-mesh, 19×19×19 k-mesh for the density of states): 29 to 43 s each on 16 vCPUs (Intel Xeon).", "Of these, the runs added for the analysis of the shells (methods run: r²SCAN) used 11 vCPU-minutes.", "Of these, the runs added for the analysis of the Fermi level (methods run: r²SCAN) used 7.7 vCPU-minutes.", "A calculation may also rest on runs that weren't added for it."]}}